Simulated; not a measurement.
{"series": "Fluorite oxides with 4 Tb on cation sites and 2 anion vacancies, in a cell of 32 formula units, stress-free", "what_changes": "the host", "about": "These values are gathered from the members' own records, and the series may have further members that aren't given here. A pair of members is compared in the methods that have both. The methods disagree on it if two put it in opposite orders, each by more than any stated margin, and it's otherwise too close to tell if one is within that margin. Signs are counted likewise. A percentage is null where the mean size is within the margin. Agreement between methods doesn't show that they're right.", "quantities": [{"quantity": "the monoclinic (P2₁/c) phase's energy over the polar phase's, in meV per formula unit", "methods_and_checks": ["DFT, from structures that the learned potential PET-MAD proposed. Each semilocal functional has its own relaxations, and any other method is a single point on those of r²SCAN+rVV10. The nearest checks against measurements follow, for r²SCAN+rVV10. The tetragonal phase's energy over the monoclinic's at 0 K, against the heats of that change in hot HfO2 and ZrO2: 28% too high on 2 values (mark 30%); the change is 98% off. This missed our marks. Whether the dopants with which one lab found a high remanent polarisation (Y, La, Sr, Ba, Nd, Sm and Er) favour polar over monoclinic HfO2, at 6.25%, more than those with a low one (Al, Ga, In, Mg, Co and Ni): 42 of 42 pairs go the right way. This met our marks. The order within either group wasn't tested. Which way HfO2's phases move with more Y, Sr, Ba, Mg or Ce, against experiment: 5 of 6 go the right way. This met our marks. The wrong one is Mg's."], "members": [{"member": "Hf0.5Zr0.5O2", "r²SCAN": -27.4, "PBEsol": -27.3, "LDA": -13.5, "HSE06": -37.4}, {"member": "HfO2", "r²SCAN": -32.9, "PBEsol": -31.6, "LDA": -19.4, "HSE06": -40.8}, {"member": "ZrO2", "note": "Its own record lists a doubt. Of two searches for the stress-free polar phase, before any neutral vacancy was added, the less distorted cell was kept, which lay 16% of the way to another phase or variant. The other, at 28%, was 18 meV per formula unit lower in r²SCAN+rVV10.", "r²SCAN": -39.2, "PBEsol": -40.0, "LDA": -28.6, "HSE06": -50.2}]}, {"quantity": "the tetragonal (P4₂/nmc) phase's energy over the polar phase's, in meV per formula unit", "methods_and_checks": ["DFT, from structures that the learned potential PET-MAD proposed. Each semilocal functional has its own relaxations, and any other method is a single point on those of r²SCAN+rVV10. The nearest checks against measurements follow, for r²SCAN+rVV10. The tetragonal phase's energy over the monoclinic's at 0 K, against the heats of that change in hot HfO2 and ZrO2: 28% too high on 2 values (mark 30%); the change is 98% off. This missed our marks. Whether the dopants with which one lab found a high remanent polarisation (Y, La, Sr, Ba, Nd, Sm and Er) favour polar over monoclinic HfO2, at 6.25%, more than those with a low one (Al, Ga, In, Mg, Co and Ni): 42 of 42 pairs go the right way. This met our marks. The order within either group wasn't tested. Which way HfO2's phases move with more Y, Sr, Ba, Mg or Ce, against experiment: 5 of 6 go the right way. This met our marks. The wrong one is Mg's."], "members": [{"member": "Hf0.5Zr0.5O2", "note": "In r²SCAN+rVV10 the tetragonal cell is nearer to the cubic phase than to the tetragonal one. Its own record lists a doubt. The cell that is listed as tetragonal is so only on average. It has distorted with the cell's own period, and only 62% of the Hf and Zr that could have eight bonds keep them. An undistorted tetragonal phase would lie higher.", "r²SCAN": -17.8, "PBEsol": -23.8, "LDA": -39.7, "HSE06": -18.7}, {"member": "HfO2", "note": "Its own record lists a doubt. The cell that is listed as tetragonal is so only on average. It has distorted with the cell's own period, and only 67% of the Hf and Zr that could have eight bonds keep them. An undistorted tetragonal phase would lie higher.", "r²SCAN": -8.7, "PBEsol": -11.7, "LDA": -23.9, "HSE06": -11.3}, {"member": "ZrO2", "note": "Its own record lists a doubt. Of two searches for the stress-free polar phase, before any neutral vacancy was added, the less distorted cell was kept, which lay 16% of the way to another phase or variant. The other, at 28%, was 18 meV per formula unit lower in r²SCAN+rVV10.", "r²SCAN": -44.5, "PBEsol": -49.5, "LDA": -73.1, "HSE06": -43.3}]}, {"quantity": "the polar phase's gap, in eV", "methods_and_checks": ["DFT, from structures that the learned potential PET-MAD proposed. Each semilocal functional has its own relaxations, and any other method is a single point on those of r²SCAN+rVV10. The gap counts a defect's level. The nearest checks against measurements follow. The HSE06 gap, against a film of Hf0.5Zr0.5O2: 6% too high on 1 value (mark 10%). This met our marks."], "members": [{"member": "Hf0.5Zr0.5O2", "r²SCAN+rVV10": 4.15, "r²SCAN": 4.19, "PBEsol": 3.73, "LDA": 3.72, "HSE06": 5.29}, {"member": "HfO2", "r²SCAN+rVV10": 4.25, "r²SCAN": 4.3, "PBEsol": 3.81, "LDA": 3.8, "HSE06": 5.39}, {"member": "ZrO2", "note": "Its own record lists a doubt. Of two searches for the stress-free polar phase, before any neutral vacancy was added, the less distorted cell was kept, which lay 16% of the way to another phase or variant. The other, at 28%, was 18 meV per formula unit lower in r²SCAN+rVV10.", "r²SCAN+rVV10": 3.9, "r²SCAN": 3.96, "PBEsol": 3.48, "LDA": 3.47, "HSE06": 4.99}], "agreement": {"margin": 0.03, "all methods": {"on_each_member's_sign": {"agree": 3, "disagree": 0}, "on_each_pair's_order": {"agree": 3, "disagree": 0}}, "r²SCAN against r²SCAN+rVV10": {"on_each_member's_sign": {"agree": 3, "disagree": 0}, "on_each_pair's_order": {"agree": 3, "disagree": 0}, "mean_difference": 0.05, "mean_absolute_difference_as_percent_of_the_mean_size": 1.2, "mean_absolute_difference_in_changes_between_members_as_percent_of_their_mean_size": 5.7}, "PBEsol against r²SCAN+rVV10": {"on_each_member's_sign": {"agree": 3, "disagree": 0}, "on_each_pair's_order": {"agree": 3, "disagree": 0}, "mean_difference": -0.427, "mean_absolute_difference_as_percent_of_the_mean_size": 10.4, "mean_absolute_difference_in_changes_between_members_as_percent_of_their_mean_size": 5.7}, "LDA against r²SCAN+rVV10": {"on_each_member's_sign": {"agree": 3, "disagree": 0}, "on_each_pair's_order": {"agree": 3, "disagree": 0}, "mean_difference": -0.437, "mean_absolute_difference_as_percent_of_the_mean_size": 10.7, "mean_absolute_difference_in_changes_between_members_as_percent_of_their_mean_size": 5.7}, "HSE06 against r²SCAN+rVV10": {"on_each_member's_sign": {"agree": 3, "disagree": 0}, "on_each_pair's_order": {"agree": 3, "disagree": 0}, "mean_difference": 1.12, "mean_absolute_difference_as_percent_of_the_mean_size": 27.4, "mean_absolute_difference_in_changes_between_members_as_percent_of_their_mean_size": 14.3}}}, {"quantity": "the barrier to uniform reversal across the cation planes, in meV per formula unit", "methods_and_checks": ["DFT, from structures that the learned potential PET-MAD proposed. Each semilocal functional has its own relaxations, and any other method is a single point on those of r²SCAN+rVV10. A barrier is its top over the starting state, so it leaves out the larger climb from any lower structure on the way. Barriers have no measured values. The nearest checks against measurements follow, for r²SCAN+rVV10. The steepest slope of a uniform reversal's energy against its polarisation, on the route where it's least, against the coercive fields along c of (111) HfO2 films with Ce, Y or Zr: 7.7 times as large on 5 values (mark 50%). This missed our marks. Films switch by nuclei and moving walls."], "members": [{"member": "Hf0.5Zr0.5O2", "note": "Its own record lists a doubt. In LDA, the reversed state of the route across the cation planes relaxed to a structure nearer to the tetragonal phase.", "r²SCAN+rVV10": 165.0, "r²SCAN": 173.2, "PBEsol": 162.5, "HSE06": 190.1}, {"member": "HfO2", "r²SCAN+rVV10": 179.5, "r²SCAN": 188.2, "PBEsol": 175.2, "LDA": 175.7, "HSE06": 202.9}, {"member": "ZrO2", "note": "No value, as the reversed state relaxed to a structure nearer to the tetragonal phase."}], "agreement": {"margin": 2.0, "all methods": {"on_each_member's_sign": {"agree": 2, "disagree": 0}, "on_each_pair's_order": {"agree": 1, "disagree": 0}}, "r²SCAN against r²SCAN+rVV10": {"on_each_member's_sign": {"agree": 2, "disagree": 0}, "on_each_pair's_order": {"agree": 1, "disagree": 0}, "mean_difference": 8.45, "mean_absolute_difference_as_percent_of_the_mean_size": 4.9, "mean_absolute_difference_in_changes_between_members_as_percent_of_their_mean_size": 3.4}, "PBEsol against r²SCAN+rVV10": {"on_each_member's_sign": {"agree": 2, "disagree": 0}, "on_each_pair's_order": {"agree": 1, "disagree": 0}, "mean_difference": -3.4, "mean_absolute_difference_as_percent_of_the_mean_size": 2.0}, "HSE06 against r²SCAN+rVV10": {"on_each_member's_sign": {"agree": 2, "disagree": 0}, "on_each_pair's_order": {"agree": 1, "disagree": 0}, "mean_difference": 24.2, "mean_absolute_difference_as_percent_of_the_mean_size": 14.1, "mean_absolute_difference_in_changes_between_members_as_percent_of_their_mean_size": 11.7}}}, {"quantity": "the barrier on the lowest free path found, in meV per formula unit", "methods_and_checks": ["DFT, from structures that the learned potential PET-MAD proposed. Each semilocal functional has its own relaxations, and any other method is a single point on those of r²SCAN+rVV10. A barrier is its top over the starting state, so it leaves out the larger climb from any lower structure on the way. On a free path the rows of atoms needn't reverse in step, so its barrier depends on the cell's size. The main method is r²SCAN+rVV10. The other methods have only the saddle that is highest in the main one. Barriers have no measured values. The nearest checks against measurements follow, for r²SCAN+rVV10. The steepest slope of a uniform reversal's energy against its polarisation, on the route where it's least, against the coercive fields along c of (111) HfO2 films with Ce, Y or Zr: 7.7 times as large on 5 values (mark 50%). This missed our marks. Films switch by nuclei and moving walls."], "members": [{"member": "Hf0.5Zr0.5O2", "note": "Not every route had a reversed state to search towards. Its own record lists a doubt. In LDA no saddle was found near the free path's top, so it has no value there.", "r²SCAN+rVV10": 64.4, "r²SCAN": 66.5, "PBEsol": 63.3, "HSE06": 71.5}, {"member": "HfO2", "note": "Its rows are in step at its top. Its own record lists a doubt. In LDA no saddle was found near the free path's top, so it has no value there.", "r²SCAN+rVV10": 38.7, "r²SCAN": 39.0, "PBEsol": 35.6, "HSE06": 36.1}, {"member": "ZrO2", "note": "No value, for a reason that its own record gives."}], "agreement": {"margin": 2.0, "all methods": {"on_each_member's_sign": {"agree": 2, "disagree": 0}, "on_each_pair's_order": {"agree": 1, "disagree": 0}}, "r²SCAN against r²SCAN+rVV10": {"on_each_member's_sign": {"agree": 2, "disagree": 0}, "on_each_pair's_order": {"agree": 1, "disagree": 0}, "mean_difference": 1.2, "mean_absolute_difference_as_percent_of_the_mean_size": 2.3, "mean_absolute_difference_in_changes_between_members_as_percent_of_their_mean_size": 7.0}, "PBEsol against r²SCAN+rVV10": {"on_each_member's_sign": {"agree": 2, "disagree": 0}, "on_each_pair's_order": {"agree": 1, "disagree": 0}, "mean_difference": -2.1, "mean_absolute_difference_as_percent_of_the_mean_size": 4.1, "mean_absolute_difference_in_changes_between_members_as_percent_of_their_mean_size": 7.8}, "HSE06 against r²SCAN+rVV10": {"on_each_member's_sign": {"agree": 2, "disagree": 0}, "on_each_pair's_order": {"agree": 1, "disagree": 0}, "mean_difference": 2.25, "mean_absolute_difference_as_percent_of_the_mean_size": 9.4, "mean_absolute_difference_in_changes_between_members_as_percent_of_their_mean_size": 37.7}}}, {"quantity": "the polarisation that reverses across the cation planes, in μC/cm²", "methods_and_checks": ["DFT, from structures that the learned potential PET-MAD proposed. Each semilocal functional has its own relaxations, and any other method is a single point on those of r²SCAN+rVV10. The nearest checks against measurements follow, for r²SCAN+rVV10. The polarisation by the tetragonal route, against spontaneous ones inferred from Y-doped HfO2 films: 12% off on 3 values (mark 20%). This met our marks. That polarisation, against √3 times the remanent one of (111) HfO2 films with Ce, Y or Zr: 2.1 times as large on 5 values (mark 20%); the changes are 46% off; 2 of 2 go the right way. This missed our marks. A remanent value counts only the part of a film that is polar and switches."], "members": [{"member": "Hf0.5Zr0.5O2", "note": "Its own record lists a doubt. In LDA, the reversed state of the route across the cation planes relaxed to a structure nearer to the tetragonal phase.", "r²SCAN+rVV10": 70.0, "r²SCAN": 70.4, "PBEsol": 70.0}, {"member": "HfO2", "r²SCAN+rVV10": 69.5, "r²SCAN": 70.0, "PBEsol": 69.5, "LDA": 70.4}, {"member": "ZrO2", "note": "No value, as the reversed state relaxed to a structure nearer to the tetragonal phase."}], "agreement": {"margin": 0.3, "all methods": {"on_each_member's_sign": {"agree": 2, "disagree": 0}, "on_each_pair's_order": {"agree": 1, "disagree": 0}}, "r²SCAN against r²SCAN+rVV10": {"on_each_member's_sign": {"agree": 2, "disagree": 0}, "on_each_pair's_order": {"agree": 1, "disagree": 0}, "mean_difference": 0.45, "mean_absolute_difference_as_percent_of_the_mean_size": 0.6, "mean_absolute_difference_in_changes_between_members_as_percent_of_their_mean_size": 20.0}, "PBEsol against r²SCAN+rVV10": {"on_each_member's_sign": {"agree": 2, "disagree": 0}, "on_each_pair's_order": {"agree": 1, "disagree": 0}, "mean_difference": 0.0, "mean_absolute_difference_as_percent_of_the_mean_size": 0.0, "mean_absolute_difference_in_changes_between_members_as_percent_of_their_mean_size": 0.0}}}]}